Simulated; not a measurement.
{"property": "capture of carriers at a defect's level", "host": "Hf₀.₅Zr₀.₅O₂ in hafnia's polar orthorhombic form, with Hf and Zr in alternate (001) planes", "formula": "HfZrO4", "space_group": "Pc", "defect": "a vacancy of Zr next to an interstitial H", "symbol": "v_Zr–H_i", "level": "(+2/+1)", "series": ["Capture at the levels of v_Zr–H_i in Hf₀.₅Zr₀.₅O₂ in hafnia's polar orthorhombic form, with Hf and Zr in alternate (001) planes", "Capture at the (+2/+1) level of v_Zr in Hf₀.₅Zr₀.₅O₂ in hafnia's polar orthorhombic form, with Hf and Zr in alternate (001) planes, alone and with a neighbouring defect", "Capture at the (+2/+1) level of H_i in Hf₀.₅Zr₀.₅O₂ in hafnia's polar orthorhombic form, with Hf and Zr in alternate (001) planes, alone and with a neighbouring defect"], "method": "Every value is calculated by DFT, and not measured, in our plane-wave PAW DFT code. Each is under its method's name: the screened hybrid HSE06; DD-r²SCAN, which is r²SCAN with a share of 1/ε∞ = 0.205 of unscreened exact exchange; the middle-range hybrid HISS; or plain r²SCAN, whose gap is too narrow. The cell has 144 sites, on r²SCAN's lattice, with one mean-value k-point and smooth cutoffs centred on 510 eV (HSE06 and HISS) and 540 eV (DD-r²SCAN and r²SCAN). Each charge's start came from a search of many sites, shapes and spins in r²SCAN and HSE06, on an earlier build. HSE06 relaxed those starts. To find two states that a downhill path joins, one charge's structure is then given the other charge and relaxed. Each method relaxed both states at those spins, and followed each along the line through the minima, with closed shells kept unpolarised. Lower electronic states were searched for at both minima's structures, and not at the other points. The points take a looser SCF tolerance than the default, which moved a test's energy by under 0.2 meV. Where the carrier leaves its orbital on the defect, the difference of the two curves is extended as a straight line. Levels have Kumagai and Oba's correction (Phys. Rev. B 89, 195205), and count from that method's own band edges. The ions beyond the cell are added, as a second vibration that a point charge displaces, to the relaxation energies, Huang–Rhys factors, light, barriers and cross-sections. Cross-sections follow Alkauskas, Yan and Van de Walle (Phys. Rev. B 90, 075202), on each method's anharmonic curves. All take HSE06's electron–phonon coupling with the bands within 26 meV of the edge, uncorrected for the cell's charge, and a point charge's Sommerfeld factor at HSE06's harmonic mean mass. That analysis is by our own code. There is no spin–orbit coupling, dispersion term, vibrational entropy or narrowing of the gap by vibrations.", "lab_check": {"result": "This kind missed most of the marks that were set before it was compared with measurements. Only its levels passed. The figures are HSE06's, mostly for Si, Ge and GaN, and no gate oxide or silicon nitride was checked.", "levels": "Passed in HSE06 and DD-r²SCAN, and missed in the other two. 55 of 57 were found, and missed by 0.13 eV on average (10% of the gap), and by up to 0.67. DD-r²SCAN's missed by 0.13, HISS's by 0.18 and r²SCAN's by 0.28. Differences within a host missed by 0.14 eV, which is 90% of their mean size, though those over 0.2 eV had the right sign in 93% of pairs. The only three in oxides (Ga₂O₃ and ZnO) were all about 0.4 eV too shallow (34 to 71% of their depth). HSE06's gaps of GaN and AlN are 8% too narrow, and the other hybrids' 5 to 16% too wide. Oxides' gaps may be further off.", "relaxation_energies": "Missed. 20 were too large by 0.17 eV on average (53% of the measured mean), as an offset and not a factor, and the other hybrids' were larger still. In GaN about 0.07 eV of that comes from how the measured ones are defined. Changes within a host were good to 28%, and those over 0.1 eV had the right sign in 96% of pairs. Ten phonon energies were 37% too low, largely as they leave out the ions beyond the cell.", "light": "Missed. All 16 energies were too low, by 0.45 eV on average (17%; DD-r²SCAN's missed by 12% and HISS's by 11%) and by up to 1.3 in ZnO, though changes over 0.2 eV within a host all had the right sign. Ten widths in GaN were within 11% on average, but their order was unreliable.", "cross_sections": "Missed badly. 30 of 44 got a value. The 16 that release under three times their relaxation energy were off by a median factor of 10, and by up to 10⁵. The other 14 were off by a median factor of about 6,000, and by up to 10¹⁰ or more, nearly all too low, as were all 7 at attractive centres.", "barriers": "Missed. The cross-sections' own had a value for only 11, which missed by 0.02 eV on average, or as much as their size. Of the 16 classical barriers on the curves, 8 were under 0.1 eV, and the rest were 0.12 to 2.3 eV. So a high barrier or a small cross-section here doesn't show that the real capture is slow."}, "known_error": "A random sample, of 69 levels of 25 defects, was repeated in HSE06 in a cell about twice as large, at one k-point. In gaps over 2 eV the levels moved by 0.3% of the gap on average, the relaxation energies by 1.5% of their mean and the barriers by 5% of theirs. In narrower gaps those were 1.3%, 7% and 27%, the last mostly in a few cases. Cross-sections typically moved under twofold, but at worst by over 10⁵ (in Ge). By the later, fuller set of those repeats, about one in nine distances between the minima, and one in seven Huang–Rhys factors, moved by 10% or more. Searching 26 crossings in all coordinates changed their barriers by about 20% of their mean, and lowered 5 by over 0.1 eV. In a small cell, VASP's HSE06 repeated 172 sums of the two relaxation energies to 0.3% of their mean in the wider gaps, and to 0.5% in the narrower. In one more it ended in another electronic state, and was 55% higher. A barrier that rests on an extended curve is rough. Searching 61 defects again, with three times the random moves, found a lower state at 7 of their 183 stable charges (4%).", "definitions": "Q is the mass-weighted distance along the straight line from the higher charge's minimum (x = 0) to the lower's (x = 1). A charge's relaxation energy is its energy at the other's structure above its own minimum. Its phonon energy is from the cell's curvature along Q about that minimum, and its Huang–Rhys factor counts the phonons in its relaxation. A barrier on the curves is the least classical energy at which the two states meet, with the carrier at its band's edge. Tunnelling or a crossing off the line can make a real activation energy far lower, and a repulsive centre's field adds to it. Marcus's is (released − λ)²/4λ, for the mean relaxation energy λ, where the two are within twofold. A capture is inverted if it releases more than the final charge's relaxation energy. Light's energies are vertical ones, between the level and that band's edge. They're given where they lie in the gap and both charges keep the carrier on the defect, and don't show that it glows. A width is at half height, for a Gaussian. It takes one vibration along the line for all those in the cell, and so is narrower than they would give wherever soft and stiff ones both take part. A cross-section is for direct capture by many phonons alone, into one final structure, and is the coefficient over √(3kT/m), with the density-of-states mass. It leaves out capture through excited or hydrogen-like states, other vibrations, Auger capture and light, so a real one can be far larger. The carrier is taken to be in its band, though many oxides trap holes by themselves. A host's atom between the sites, with an empty site beside it, has sometimes just swung aside by about 1 Å, with its bonds whole. A small v is a vacancy.", "notes_with_values_in_HSE06_unless_they_name_another_method": ["In this host HSE06 traps a hole with no defect, about 0.35 eV from its band's edge. So a defect binds one only by as much as its level is deeper than that.", "Some of these results are doubtful; see the notes after them."], "band_gap_eV": {"HSE06": 5.62, "DD-r²SCAN": 6.33, "HISS": 6.49, "r²SCAN": 4.47}, "level_above_valence_band_eV": {"HSE06": 0.63, "DD-r²SCAN": 0.91, "HISS": 1.03, "r²SCAN": -0.03}, "distance_between_the_minima_u½Å": {"HSE06": 2.43, "DD-r²SCAN": 2.42, "HISS": 3.02, "r²SCAN": 1.99}, "longest_move_of_an_atom_Å": {"HSE06": 0.18, "DD-r²SCAN": 0.17, "HISS": 0.31, "r²SCAN": 0.14}, "part_of_each_relaxation_energy_from_ions_beyond_the_cell_eV": 0.29, "states": [{"charge": 2, "net_spin_μB": 1, "structure_in_HSE06": "One O lies between the sites, with 2 O at 1.31 to 1.33 Å. One H lies between the sites, with 1 O at 0.96 Å. A 7-fold site of Zr is empty, 1.10 Å from the O and 1.19 Å from the H. A 3-fold site of O is empty, 1.77 Å from the O and 2.57 Å from the H. The two empty sites are 2.03 Å apart. Those two atoms are 2.02 Å apart.", "relaxation_is_a_rough_one_from_an_extended_curve_in": "HSE06, DD-r²SCAN and r²SCAN", "relaxation_energy_eV": {"HSE06": 1.14, "DD-r²SCAN": 1.19, "HISS": 1.34, "r²SCAN": 0.87}, "phonon_energy_meV": {"HSE06": 38, "DD-r²SCAN": 39, "HISS": 31, "r²SCAN": 32}, "Huang_Rhys_factor": {"HSE06": 26.0, "DD-r²SCAN": 27.0, "HISS": 37.0, "r²SCAN": 22.0}}, {"charge": 1, "net_spin_μB": 0, "structure_in_HSE06": "One O lies between the sites, with 2 O at 1.42 to 1.43 Å. One H lies between the sites, with 1 O at 0.97 Å. A 7-fold site of Zr is empty, 1.10 Å from the O and 1.14 Å from the H. A 3-fold site of O is empty, 1.76 Å from the O and 2.57 Å from the H. The two empty sites are 2.03 Å apart. Those two atoms are 1.93 Å apart.", "relaxation_energy_eV": {"HSE06": 1.31, "DD-r²SCAN": 1.34, "HISS": 1.51, "r²SCAN": 1.03}, "phonon_energy_meV": {"HSE06": 37, "DD-r²SCAN": 38, "HISS": 34, "r²SCAN": 39}, "Huang_Rhys_factor": {"HSE06": 31.0, "DD-r²SCAN": 31.0, "HISS": 39.0, "r²SCAN": 22.0}}], "electron_capture": {"reaction": "v_Zr–H_i(+2) + e⁻ → v_Zr–H_i(+1)", "centre": "attractive", "energy_released_eV": {"HSE06": 4.99, "DD-r²SCAN": 5.42, "HISS": 5.46, "r²SCAN": 4.5}, "barrier_on_the_curves_eV": {"HSE06": "over 2.5", "DD-r²SCAN": "over 2.5", "HISS": "over 2.5"}, "Marcus's_barrier_eV": {"HSE06": "over 2.5", "DD-r²SCAN": "over 2.5", "HISS": "over 2.5", "r²SCAN": "over 2.5"}, "emitted_light_eV": {"HSE06": 3.67, "DD-r²SCAN": 4.07, "HISS": 3.95, "r²SCAN": 3.47}, "its_width_at_0_K_eV": {"HSE06": 0.6, "DD-r²SCAN": 0.61, "HISS": 0.6, "r²SCAN": 0.58}, "doubts_on_the_cross_section": "In HSE06 the capture releases over three times its relaxation energy, where one vibration gives far too little, and other routes usually take over. An attractive centre often captures much faster through its hydrogen-like states.", "direct_multiphonon_cross_section_at_300_K_cm²": {"HSE06": "under 1e-24", "DD-r²SCAN": "under 1e-24", "HISS": "under 1e-24", "r²SCAN": "under 1e-24"}, "in_HSE06": {"coupling_eV_per_u½Å": 0.016, "coupling_taken_at": "v_Zr–H_i(+2)", "Sommerfeld_factor_at_300_K": 18.0}}, "hole_capture": {"reaction": "v_Zr–H_i(+1) + h⁺ → v_Zr–H_i(+2)", "centre": "repulsive", "energy_released_eV": {"HSE06": 0.63, "DD-r²SCAN": 0.91, "HISS": 1.03, "r²SCAN": -0.03}, "barrier_rests_on_an_extended_curve_in": "HSE06, DD-r²SCAN and r²SCAN", "barrier_on_the_curves_eV": {"HSE06": 0.07, "DD-r²SCAN": 0.02, "HISS": 0.02}, "Marcus's_barrier_eV": {"HSE06": 0.07, "DD-r²SCAN": 0.02, "HISS": 0.03, "r²SCAN": 0.25}, "absorbed_light_that_frees_the_carrier_eV": {"HSE06": 1.95, "DD-r²SCAN": 2.26, "HISS": 2.55, "r²SCAN": 1.0}, "direct_multiphonon_cross_section_at_300_K_cm²": {"HSE06": 8.5e-18, "DD-r²SCAN": 4.6e-17, "HISS": 6.2e-17, "r²SCAN": 5.5e-21}, "its_range_among_the_hybrids_in_decades": 0.9, "in_HSE06": {"coupling_eV_per_u½Å": 0.017, "coupling_taken_at": "v_Zr–H_i(+2)", "Sommerfeld_factor_at_300_K": 0.016, "coefficient_at_300_K_cm³_per_s": 6.3e-11, "cross_section_cm²": {"150 K": 1.5e-18, "450 K": 2e-17}, "its_activation_energy_near_300_K_eV": 0.06}}, "agreement_between_methods": {"the_level_lies": {"in the gap's lower half": "HSE06, DD-r²SCAN and HISS", "outside the gap": "r²SCAN"}, "the_lower_barrier_on_the_curves_is": {"the hole's": "HSE06, DD-r²SCAN, HISS and r²SCAN"}, "the_electron's_capture_is": {"inverted": "HSE06, DD-r²SCAN, HISS and r²SCAN"}, "the_hole's_capture_is": {"not inverted": "HSE06, DD-r²SCAN, HISS and r²SCAN"}, "range_of_λ_among_the_hybrids_as_percent_of_its_mean": 15}, "atoms_in_HSE06": {"orbital_that_takes_the_carrier": "By Löwdin's projections at x = 0.5 and one k-point, which can make like atoms differ, it has 35% on O1 (mostly p), 26% on O3 (mostly p) and 22% on O4 (mostly p), and 3% on the half of the atoms that is furthest from the defect.", "bonds_and_near_distances_that_change_most_Å_from_+2_to_+1": ["Hf4–O3 2.604 → 2.465", "Zr3–O3 2.271 → 2.146", "O4–O3 2.179 → 2.303", "O3–O5 4.001 → 4.125", "Hf2–O4 2.297 → 2.180", "Hf3–O4 2.354 → 2.237", "O3–O1 1.311 → 1.423", "O4–O5 4.312 → 4.421", "O4–O1 1.329 → 1.428"], "columns": "atom | place at x = 0, in Å from the defect's middle | move to x = 1, in Å | moments at x = 0 and 1, in μB | Bader charges likewise", "nearest_atoms": ["O1 | -0.76 -0.43 0.25 | 0.00 -0.01 -0.02 | 0.38 0.00 | 0.10 -0.12", "H1 | 0.57 1.06 0.54 | -0.12 -0.07 0.12 | 0.00 0.00 | 0.63 0.65", "O2 | 1.05 1.54 1.22 | -0.02 -0.01 0.00 | 0.00 0.00 | -1.33 -1.34", "O3 | -1.91 -0.41 -0.38 | -0.13 0.01 -0.02 | 0.28 0.00 | -0.46 -0.70", "O4 | -0.93 -0.51 1.56 | -0.04 -0.02 0.07 | 0.24 0.00 | -0.50 -0.72", "O5 | 1.37 1.67 -1.36 | 0.01 0.02 -0.02 | 0.00 0.00 | -1.34 -1.33", "O6 | 1.21 -3.17 -1.27 | 0.02 -0.02 -0.01 | 0.00 0.00 | -1.41 -1.41", "Hf1 | -0.07 -2.23 -2.73 | 0.01 -0.01 0.01 | 0.00 0.00 | 2.75 2.75", "O7 | -1.56 2.02 -1.41 | 0.00 0.04 0.00 | 0.01 0.00 | -1.35 -1.34", "Zr1 | 2.49 -2.19 0.08 | -0.01 0.00 0.00 | 0.00 0.00 | 2.71 2.71", "O8 | -1.67 1.97 1.37 | 0.01 0.06 0.00 | 0.02 0.00 | -1.33 -1.33", "Zr2 | 2.32 2.91 -0.04 | -0.01 -0.01 0.00 | 0.00 0.00 | 2.75 2.74", "O9 | 3.04 -0.48 -0.78 | 0.00 0.00 0.00 | 0.00 0.00 | -1.37 -1.37", "O10 | 1.65 -1.14 1.70 | 0.01 0.00 0.01 | 0.00 0.00 | -1.38 -1.37", "Zr3 | -3.09 -2.30 0.05 | 0.05 0.05 -0.01 | 0.01 0.00 | 2.72 2.73", "Hf2 | 0.09 -2.31 2.57 | -0.05 0.06 -0.04 | 0.01 0.00 | 2.77 2.79", "Hf3 | -2.74 0.63 2.53 | 0.06 -0.02 -0.05 | 0.01 0.00 | 2.77 2.78", "Hf4 | -2.63 0.67 -2.63 | 0.03 -0.03 0.07 | 0.00 0.00 | 2.78 2.79"]}, "curves_in_HSE06": {"columns": "x | Q in u½Å | the cell's energy in eV above its own minimum, of v_Zr–H_i(+2) | of v_Zr–H_i(+1). Brackets mark a point that the curve leaves out, as one charge's electrons are changing their state there or before it, and a dash one that wasn't obtained.", "points": ["-1.46 | -3.54 | 2.621 | 6.729", "-1.10 | -2.67 | 1.418 | 4.797", "-0.74 | -1.80 | 0.617 | 3.232", "-0.38 | -0.92 | 0.155 | 1.991", "0.00 | 0.00 | 0.000 | 1.026", "0.25 | 0.61 | 0.062 | 0.571", "0.50 | 1.22 | 0.237 | 0.251", "0.75 | 1.82 | 0.501 | 0.062", "1.00 | 2.43 | (0.759) | 0.000", "1.37 | 3.34 | (0.959) | 0.137", "1.78 | 4.34 | – | 0.597", "2.20 | 5.36 | – | 1.396", "2.65 | 6.44 | – | 2.592"]}, "host_crystal": {"primitive_cell_Å": ["0.0000 5.0511 0.0000", "-0.0077 0.0000 5.0781", "5.2654 0.0000 -0.0080"], "supercell_matrix": [[-2, 1, -1], [1, -2, -1], [-1, -2, 1]], "nearest_image_Å": 12.5, "means_over_directions_in_r²SCAN": {"optical_permittivity": 4.88, "static_permittivity": 23.6, "mean_longitudinal_optical_phonon_meV": 83}, "masses_of_one_band_and_valley_in_HSE06": {"electron": {"density_of_states": 1.8, "harmonic_mean": 1.8}, "hole": {"density_of_states": 2.5, "harmonic_mean": 1.7}}}, "notes_on_the_results": {"notes_with_values_in_HSE06_unless_they_name_another_method": ["In r²SCAN the level lies outside the gap, so one of the two charges would give up its carrier to a band.", "With no defect, this host traps two holes in HSE06 as an O–O bond, and this level is little deeper than that, if at all. "]}, "run_times": ["HSE06 relaxation and search for lower electronic states in our DFT code, 3 runs (144 atoms): 32 to 39 s each on one H100.", "HSE06 in our DFT code: both charges' relaxations, the points of both curves, and the searches for lower electronic states (144 atoms): 254 s on one H100.", "HSE06 relaxation of the perfect supercell, and band edges in the primitive cell, in our DFT code (144 atoms): 24 s on one H200.", "HSE06 electron–phonon couplings with the band edges in our DFT code (144 atoms): 100 s on one H100.", "DD-r²SCAN in our DFT code: both charges' relaxations, the points of both curves, and the searches for lower electronic states (144 atoms): 262 s on one H100.", "DD-r²SCAN relaxation of the perfect supercell, and band edges in the primitive cell, in our DFT code (144 atoms): 24 s on one H200.", "HISS in our DFT code: both charges' relaxations, the points of both curves, and the searches for lower electronic states (144 atoms): 309 s on one H100.", "HISS relaxation of the perfect supercell, and band edges in the primitive cell, in our DFT code (144 atoms): 34 s on one H200.", "r²SCAN in our DFT code: both charges' relaxations, the points of both curves, and the searches for lower electronic states (144 atoms): 1,007 s on 32 vCPUs (AMD EPYC 9755).", "r²SCAN relaxation of the perfect supercell, and band edges in the primitive cell, in our DFT code (144 atoms): 17 s on 32 vCPUs (AMD EPYC)."]}